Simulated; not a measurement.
{"formula": "Na4ZnP2", "space_group": "R-3m", "property": "effective masses", "method": {"name": "r²SCAN+rVV10 without spin–orbit coupling or phonons, as the bare bands' conductivity masses, averaged over each edge's carriers at 300 K", "program": "The DFT code and BoltzTraP2 26.3.1", "known_error": "In our tests against HSE06 with spin–orbit coupling, r²SCAN's mean masses were 8% off for the electrons of 12 semiconductors and 13% off for the holes of nine, which were mostly too light."}, "notes": ["A carrier's mass is the harmonic mean over directions.", "The distance to the next band is the least at one k-point, among the states within 0.1 eV of the edge.", "Spin–orbit coupling splits a degenerate valence top, and can make the holes' density-of-states mass lighter.", "Coordinates of k are in the reciprocal axes of the conventional cell.", "The remaining notes are on the crystal's structure and ground state.", "The gap in r²SCAN+rVV10 is typically 20 to 30% too narrow, by our tests."], "structure": {"cell": {"a": 4.943, "c": 24.331}, "sites": [["Na", "6c", 0, 0, 0.208], ["Na", "6c", 0, 0, 0.3963], ["Zn", "3a", 0, 0, 0], ["P", "6c", 0, 0, 0.0899]], "relaxed_in": "r²SCAN+rVV10", "starting_structure": "a calculated one, made by putting other elements into a structure from the Materials Project or the Crystallography Open Database and relaxing it with the learned potential PET-OMat"}, "values": {"electron_mass_mₑ": 0.25, "electron_masses_by_direction_mₑ": {"in the ab plane": 0.27, "along c": 0.21}, "electron_density_of_states_mass_mₑ": 0.24, "effective_density_of_conduction_states_at_300_K_per_cm3": 2.9e+18, "conduction_bottom_at": "Γ", "distance_to_the_next_conduction_band_eV": 2.22, "hole_mass_mₑ": 1.5, "hole_masses_by_direction_mₑ": {"in the ab plane": 1.3, "along c": 2.1}, "hole_density_of_states_mass_mₑ": 3.6, "effective_density_of_valence_states_at_300_K_per_cm3": 1.7e+20, "valence_top_at": "zone-boundary point k = (0, 0, 1.5)", "distance_to_the_next_valence_band_eV": 0.0}, "ground_state": {"method": "r²SCAN+rVV10", "program": "dft", "energy_above_hull_meV_per_atom": 19, "magnetic_order": "none"}, "notes_on_the_results": {"notes": ["Two bands meet at the valence top, to within 5 meV."]}, "run_times": {"this_property": ["r²SCAN+rVV10 single point with band energies, 2 runs (7 atoms, 64 k-points): 6 s (bands at 1 k-point) and 9 s (bands at 42 k-points) on 4 vCPUs (Intel Xeon).", "r²SCAN+rVV10 single point with band energies, 5 runs (7 atoms, 64 k-points): from 7 s (bands at 225 k-points) to 15 s (bands at 320 k-points) on 16 vCPUs (Intel Xeon), summing to 48 s.", "BoltzTraP2, band interpolation and Boltzmann transport (7 atoms, 3 bands, 659 irreducible k-points): 41 s on 4 vCPUs (Intel Xeon).", "Together these used 17 vCPU-minutes."]}}